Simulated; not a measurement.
{"formula": "LaY2TaO7", "space_group": "Cmcm", "property": "Seebeck coefficient against doping and temperature", "of": {"carriers": "holes"}, "method": {"name": "Boltzmann equation at a constant relaxation time, on r²SCAN's bands with spin–orbit coupling", "program": "The DFT code and BoltzTraP2 26.3.1", "known_error": "In our only tests with gaps over 1 eV in r²SCAN, on three oxides and TiCoSb, whose gaps reach 2.2 eV, it fell short of all 14 measured coefficients, typically by a third."}, "notes": ["BoltzTraP2 interpolated the bands from 130 k-points that symmetry leaves distinct, and misses further points near the edges by about 1 meV.", "Each mass is that of one parabolic band with as many holes and the same conductivity or Seebeck coefficient.", "The values without an axis are for grains of all orientations side by side.", "While one sign of carrier conducts, the coefficient depends on how the relaxation time changes with energy, and not on its length. The second set of values has scattering in proportion to the density of states, which in doped crystals missed measurements by more, nearly always falling short, and sometimes had the wrong sign.", "The highest power factor is sought among the dopings of 10¹⁷ to 10²¹ per cm³ that give the coefficient the carriers' own sign, and leave the Fermi level within 0.5 eV of the gap.", "Doping only moves the Fermi level in the static crystal's bands, which is crude at 10²¹ per cm³. Phonon drag and polarons are left out, and whether the crystal can be so doped or so heated isn't calculated.", "The remaining notes are on the crystal's structure and ground state.", "In a wide-gap oxide of Ti, V, Nb, Ta, Mo or W, the gap in r²SCAN is typically 0 to 15% below the measured edge of absorption, by our tests."], "values": {"net_doping_per_cm3": [1e+18, 1e+19, 1e+20, 1e+21], "seebeck_coefficient_microvolt_per_K": {"300 K": [584, 387, 197, 68], "600 K": [683, 485, 290, 125], "900 K": [746, 548, 352, 170]}, "seebeck_coefficient_with_scattering_by_density_of_states_microvolt_per_K": {"300 K": [535, 338, 153, 7], "600 K": [617, 419, 224, 45], "900 K": [673, 474, 277, 89]}, "seebeck_coefficient_by_axis_microvolt_per_K": {"a": {"300 K": [582, 385, 195, 69], "600 K": [682, 484, 290, 126], "900 K": [745, 547, 350, 168]}, "b": {"300 K": [600, 402, 212, 87], "600 K": [705, 507, 312, 143], "900 K": [767, 569, 372, 187]}, "c": {"300 K": [579, 382, 191, 46], "600 K": [665, 467, 271, 100], "900 K": [728, 530, 334, 154]}}, "conductivity_over_relaxation_time_1e18_per_ohm_m_s": {"300 K": [0.016, 0.16, 1.6, 13], "600 K": [0.014, 0.13, 1.3, 11], "900 K": [0.0098, 0.098, 0.96, 8.0]}, "conductivity_over_relaxation_time_by_axis_1e18_per_ohm_m_s": {"a": {"300 K": [0.029, 0.29, 2.8, 23], "600 K": [0.024, 0.24, 2.4, 19], "900 K": [0.018, 0.17, 1.7, 14]}, "b": {"300 K": [0.0078, 0.079, 0.81, 8.7], "600 K": [0.0078, 0.078, 0.78, 7.3], "900 K": [0.0063, 0.063, 0.62, 5.5]}, "c": {"300 K": [0.011, 0.11, 1.1, 7.8], "600 K": [0.0085, 0.085, 0.82, 5.9], "900 K": [0.0057, 0.056, 0.55, 4.2]}}, "fermi_level_below_the_valence_band_top_eV": {"300 K": [-0.11, -0.05, 0.02, 0.16], "600 K": [-0.28, -0.16, -0.04, 0.12], "900 K": [-0.49, -0.32, -0.13, 0.07]}, "conductivity_mass_in_electron_masses": {"300 K": [1.8, 1.8, 1.8, 2.1], "600 K": [2.1, 2.1, 2.1, 2.6], "900 K": [2.9, 2.9, 2.9, 3.5]}, "seebeck_mass_in_electron_masses": {"300 K": [2.0, 2.0, 2.0, 2.3], "600 K": [2.2, 2.2, 2.2, 2.4], "900 K": [2.4, 2.4, 2.4, 2.5]}, "highest_power_factor_over_relaxation_time_1e10_W_per_m_K2_s": {"300 K": 6.6, "600 K": 17, "900 K": 23}, "doping_at_that_power_factor_per_cm3": {"300 K": 2e+20, "600 K": 7e+20, "900 K": 9e+20}, "seebeck_coefficient_at_that_power_factor_microvolt_per_K": {"300 K": 136, "600 K": 148, "900 K": 175}, "gap_of_these_bands_eV": 4.13}, "structure": {"cell": {"a": 7.535, "b": 10.581, "c": 7.6}, "sites": [["La", "4a", 0, 0, 0], ["Y", "8g", 0.2333, 0.266, 0.25], ["Ta", "4b", 0, 0.5, 0], ["O", "4c", 0, 0.1451, 0.25], ["O", "4c", 0, 0.4384, 0.25], ["O", "4c", 0, 0.8614, 0.25], ["O", "16h", 0.1919, 0.3741, 0.5317]], "relaxed_in": "r²SCAN", "starting_structure": "a guess, made by putting other elements into another crystal's structure, and relaxing or resizing it with learned potentials"}, "ground_state": {"method": "r²SCAN", "program": "dft", "energy_above_hull_meV_per_atom": 0, "magnetic_order": "none"}, "notes_on_the_results": {"notes": ["The bands have a gap of 4.13 eV, against a gap of 4.23 eV without spin–orbit coupling. r²SCAN puts empty f bands too low and filled ones too high, so these results would be unreliable if the narrow f bands of La lay near a band edge, which this calculation doesn't tell.", "Within 0.3 eV of their top, the valence bands have maxima at the zone-boundary point k = (0, 1, 0) (one valley), at the zone-boundary point k = (0, 1, 0) (one valley, 0.19 eV lower) and at Γ (one valley, 0.19 eV lower). Here k is in the reciprocal axes of the conventional cell. Valleys with a barrier of under 15 meV between them count as one."]}, "run_times": {"this_property": ["r²SCAN+SOC single point with band energies, 3 runs (22 atoms, 36 k-points): from 17 s (bands at 9 k-points) to 66 s (bands at 129 k-points) on 16 vCPUs (AMD EPYC), summing to 1.8 min.", "BoltzTraP2, band interpolation and Boltzmann transport (22 atoms, 22 bands, 130 irreducible k-points): 6 s on 4 vCPUs (AMD EPYC).", "BoltzTraP2, band interpolation and search for valleys (22 atoms, 22 bands, 130 irreducible k-points): 2 s on 4 vCPUs (AMD EPYC).", "Together these used 29 vCPU-minutes."]}}